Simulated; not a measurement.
{"formula": "Nb2MoRh", "space_group": "P4/mmm", "property": "plasma frequency and Fermi velocity", "method": {"name": "r²SCAN", "program": "The DFT code and BoltzTraP2 26.3.1", "known_error": "In our tests on 28 metals, its plasma frequencies missed the measured ones by 13% in the median and were mostly too high, most of all in the magnets Fe and FeSn, at 1.7 and 2.6 times the measured."}, "notes": ["BoltzTraP2 interpolated the bands from 671 irreducible k-points. The sums over the Fermi surface are at 300 K, without spin–orbit coupling. The plasma frequency is Drude's, unscreened. All electrons are taken to have one mean free path λ, which isn't calculated. Correlations that make electrons heavier are left out."], "structure": {"cell": {"a": 3.217, "c": 6.308}, "sites": [["Nb", "2g", 0, 0, 0.2444], ["Mo", "1c", 0.5, 0.5, 0], ["Rh", "1d", 0.5, 0.5, 0.5]], "relaxed_in": "r²SCAN", "starting_structure": "a calculated one from the Alexandria database"}, "values": {"plasma_frequency_eV": 5.14, "rms_fermi_velocity_1e5_m_per_s": 4.62, "resistivity_times_mean_free_path_1e-16_ohm_m2": 9.23, "lowest_plasma_frequency_eV": 5.1, "highest_plasma_frequency_eV": 5.15, "resistivity_times_mean_free_path_along_best_axis_1e-16_ohm_m2": 8.96, "resistivity_times_mean_free_path_along_worst_axis_1e-16_ohm_m2": 9.83}, "ground_state": {"method": "r²SCAN", "program": "dft", "energy_above_hull_meV_per_atom": 25, "magnetic_order": "none"}, "notes_on_the_results": {"notes": ["The plasma frequency is 5.15 eV in the ab plane and 5.10 along c, with a root mean square of 5.14. On their own k-mesh, these sums have 0.77 states per eV and atom at the Fermi level.", "The resistivity times λ is 8.96 × 10⁻¹⁶ Ω m² in the ab plane and 9.83 along c, with a harmonic mean of 9.23."]}, "run_times": {"this_property": ["r²SCAN single point with band energies, 5 runs (4 atoms, 648 k-points): from 7 s (bands at 108 k-points) to 12 s (bands at 320 k-points) on 4 vCPUs (AMD EPYC), summing to 52 s.", "BoltzTraP2, band interpolation and Boltzmann transport, 3 runs (4 atoms, 4 bands): from 8 s (108 irreducible k-points) to 9 s (671 irreducible k-points) on 4 vCPUs (AMD EPYC), summing to 26 s.", "Together these used 5.2 vCPU-minutes."]}}